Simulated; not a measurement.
{"formula": "Tl2PdI4", "space_group": "P4/mmm", "property": "refractive index and optical absorption", "method": {"name": "r²SCAN+rVV10 by independent particles, moved to HSE06's gap, without excitons, local fields, phonons or spin–orbit coupling", "program": "dft", "known_error": "In our tests on 54 crystals with direct gaps over 1.2 eV, it missed the refractive index measured below the gap by 3% on average, while Abbe numbers were about a quarter too high, and absorption near the edge was often only half the measured."}, "notes": ["If p, d or f levels of Tl and I form a band edge, spin–orbit coupling mixes them, which can brighten a weak or forbidden transition, though not one that parity forbids, and can shrink the spread between polarisations.", "The onsets share the error of HSE06's gap. In our tests on nine compounds of Pd, Pt or Ir without moments, none an oxide, fluoride or chloride, HSE06 missed the measured gap by 0.3 eV on average, either way.", "In our tests on five halides of Tl or Pb, HSE06's gap with the coupling was 0.4 to 1.0 eV narrower than the measured one.", "Coordinates of k are in the reciprocal axes of the conventional cell.", "The remaining notes are on the crystal's structure and ground state.", "With spin–orbit coupling a gap in r²SCAN+rVV10 is usually too narrow, so it needn't be nearer the real one than the gap without."], "caution": "Some of these results are doubtful; see the notes after them.", "structure": {"cell": {"a": 7.894, "c": 4.441}, "sites": [["Tl", "2e", 0, 0.5, 0.5], ["Pd", "1a", 0, 0, 0], ["I", "4j", 0.2358, 0.2358, 0]], "relaxed_in": "r²SCAN+rVV10", "starting_structure": "a calculated one, made by putting other elements into a structure from the Materials Project or the Crystallography Open Database and relaxing it with the learned potential PET-OMat"}, "values": {"refractive_index_at_long_wavelengths": 2.38, "electronic_permittivity": 5.65, "refractive_index_at_589_nm": 2.62, "refractive_index_at_589_nm_by_polarisation": {"across c": 2.77, "along c": 2.29}, "birefringence_at_long_wavelengths": 0.295, "birefringence_at_589_nm": 0.477, "abbe_number": null, "onset_of_direct_absorption_at_1_per_μm_eV": 2.46, "onset_above_band_gap_eV": 1.27, "onset_of_direct_absorption_at_10_per_μm_eV": 2.75, "direct_absorption_at_589_nm_per_μm": 0.34, "efficiency_of_an_ideal_solar_cell_0.5_μm_thick_by_direct_absorption_percent": 8.8}, "ground_state": {"method": "r²SCAN+rVV10", "program": "dft", "energy_above_hull_meV_per_atom": 35, "magnetic_order": "none"}, "notes_on_the_results": {"notes": ["Every transition is moved up by 0.64 eV, which makes the least direct gap 1.46 eV, as in HSE06. The band gap in HSE06 is 1.18 eV, and without phonons nothing is absorbed between the two.", "The transition across r²SCAN+rVV10's least direct gap, at a point near k = (0.5, 0.5, 0.12), is forbidden or nearly so: its Kane energy 2|p|²/m is under 0.01 eV. The first transition at that point whose mean Kane energy is 1 eV or more lies 2.18 eV higher.", "Direct absorption that is under 1 per μm, but can still matter in a thick piece, begins at the least direct gap of 1.46 eV.", "Some polarisation reaches 1 per μm at 2.42 eV, and at 3.85 eV all of them do, a spread of 1.44 eV. By axis, it is first reached at 2.42 eV across c and 3.85 eV along c.", "Up to 8 eV, the mean ε₂, smoothed by 0.1 eV, has peaks of 4.0 at 3.0 eV and 9.7 at 4.7 eV.", "Light of 589 nm lies above the direct gap, so the index there is the real part of a complex one, which we haven't tested and which can change fast with the wavelength. The mean index rises by 0.3221 from 656 to 486 nm, for an Abbe number of 5.0, which doesn't count, since the crystal absorbs at or near those wavelengths.", "Sunlight (AM1.5G) offers 40.9 mA/cm² above the band gap of 1.18 eV, of which a film 500 nm thick on a mirror, with no reflection at its front, absorbs 11.2 by direct transitions. With only the radiative loss of a perfect absorber with that gap, a film's efficiency would be 8.8%.", "Spin–orbit coupling, which is left out, narrows the least direct gap by 0.13 eV, and may move the onsets by as much.", "The remaining notes are on the crystal's structure and ground state.", "In our tests on compounds of Rh, Ir, Pd, Pt or Au with oxygen or a halogen, so narrow a gap in r²SCAN+rVV10 was typically 45 to 65% narrower than HSE06's, which may itself be too wide."]}, "run_times": {"this_property": ["HSE06 single point with band energies (7 atoms, 54 k-points, bands at 4 k-points): 13 s on 16 vCPUs (Intel Xeon).", "r²SCAN+rVV10 single point with independent-particle optics (7 atoms, 128 k-points, 108 bands, k·p interpolation between the k-points): 81 s on 4 vCPUs (Intel Xeon).", "r²SCAN+rVV10 single point with independent-particle optics (7 atoms, 128 k-points, 1 k-point for the optics, 18 empty bands): 25 s on 4 vCPUs (Intel Xeon).", "Together these used 11 vCPU-minutes."]}}